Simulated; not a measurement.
{"formula": "ScNi6Zn6", "space_group": "Immm", "property": "Bader charges", "method": {"name": "r²SCAN, with Bader's analysis of the density", "program": "our DFT code", "known_error": "In our tests on over 100 crystals, our DFT code's and VASP's mean charges of an element differed by 0.01 e in the median, and by about 0.3 e at most, in perchlorates, where our DFT code's match a calculation with all the electrons."}, "notes": ["Sites are numbered by element in the order of the structure's list, and are given only where an element's atoms differ by 0.05 e or more.", "A Bader charge is not an oxidation state: in a salt it's usually smaller, and in an alloy it also counts how the atoms share the space.", "Our own script averages the atoms' charges, and gives any maximum of the density on a bond between two like atoms of a non-metal or metalloid to those atoms.", "Electrons between the atoms, as in an electride, count as an atom's unless the density has a maximum there."], "structure": {"cell": {"a": 4.859, "b": 8.117, "c": 8.429}, "sites": [["Sc", "2a", 0, 0, 0], ["Ni", "4h", 0, 0.2701, 0.5], ["Ni", "8k", 0.25, 0.25, 0.25], ["Zn", "4g", 0, 0.3369, 0], ["Zn", "4i", 0, 0, 0.3475], ["Zn", "4j", 0.5, 0, 0.1941]], "relaxed_in": "r²SCAN", "starting_structure": "a calculated one from the Alexandria database"}, "values": {"mean_charges_e": {"Sc": 1.63, "Ni": -0.37, "Zn": 0.1}, "charges_of_unlike_sites_e": {"Zn1": 0.12, "Zn2": 0.14, "Zn3": 0.04}, "mean_basin_volumes_Å3": {"Sc": 11.1, "Ni": 12.7, "Zn": 13.1}}, "ground_state": {"method": "r²SCAN", "program": "our DFT code", "energy_above_hull_meV_per_atom": 41, "magnetic_order": "none"}, "run_times": {"this_property": ["Our DFT code, r²SCAN single point with Bader charges (13 atoms, 540 k-points): 22 s on 16 vCPUs (AMD EPYC)."]}}